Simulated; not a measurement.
{"formula": "ZnBeS2", "space_group": "P3m1", "property": "band gap under pressure", "method": {"name": "r²SCAN, from cells of slightly less and more volume with the shape and atoms relaxed, at 0 K", "program": "dft", "known_error": "In our tests of r²SCAN on nine mostly stiff crystals without moments, the gap's dE/d ln V was on average 1.0 eV from the measured one and its dE/dP 7 meV per GPa, though a soft crystal's error per GPa can be many times that."}, "notes": ["The remaining notes are on the crystal's structure and ground state.", "The gap in r²SCAN is typically 20 to 30% too narrow, by our tests."], "caution": "The crystal's structure or ground state is in some doubt; see the notes after the results.", "structure": {"cell": {"a": 3.62, "c": 5.992}, "sites": [["Zn", "1a", 0, 0, 0], ["Be", "1b", "1/3", "2/3", 0.4965], ["S", "1a", 0, 0, 0.3864], ["S", "1b", "1/3", "2/3", 0.8468]], "relaxed_in": "r²SCAN", "starting_structure": "a calculated one from the Alexandria database"}, "values": {"gap_slope_with_pressure_meV_per_GPa": -20.7, "gap_slope_with_log_volume_eV": 1.76, "least_direct_gap_slope_with_log_volume_eV": -4.0, "hydrostatic_bulk_modulus_GPa": 85.0}, "ground_state": {"method": "r²SCAN", "program": "dft", "energy_above_hull_meV_per_atom": 56, "band_gap_eV": 3.58, "magnetic_order": "none"}, "notes_on_the_results": {"notes": ["With 2% less and more volume (steps of 0.02 in ln V), and the shape and atoms relaxed, the pressure changes by +1.77 and −1.63 GPa, which is a bulk modulus of 85.0 GPa. Each 1% of volume changes a by 0.36% and c by 0.27%.", "The r²SCAN gap changes by −37 meV when squeezed and by +33 meV when stretched, so dE/d ln V is 1.76 eV and dE/dP is −20.7 meV per GPa.", "The least direct gap changes by +78 meV when squeezed and by −82 meV when stretched, so its dE/d ln V is −4.00 eV and its dE/dP is 47.0 meV per GPa.", "The remaining notes are on the crystal's structure and ground state.", "Another structure of this formula, one from the Materials Project in space group R3m, lies 5 meV per atom below the crystal."]}, "run_times": {"this_property": ["r²SCAN relaxation in a fixed cell, 5 runs (4 atoms, 700 k-points): from 10 s (1 step) to 15 s (4 steps) on 4 vCPUs (AMD EPYC), summing to 61 s.", "r²SCAN single point with band energies, 3 runs (4 atoms, 196 k-points, bands at 65 k-points): 6 to 7 s each on 4 vCPUs (AMD EPYC), summing to 19 s.", "Together these used 5.3 vCPU-minutes."]}}